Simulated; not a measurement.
{"formula": "Ce2Hf2O5Se2", "space_group": "I4/mmm", "property": "Bader charges", "method": {"name": "r²SCAN, with Bader's analysis of the density", "program": "our DFT code", "known_error": "In our tests on over 100 crystals, our DFT code's and VASP's mean charges of an element differed by 0.01 e in the median, and by about 0.3 e at most, in perchlorates, where our DFT code's match a calculation with all the electrons."}, "notes": ["Sites are numbered by element in the order of the structure's list, and are given only where an element's atoms differ by 0.05 e or more.", "A Bader charge is not an oxidation state: in a salt it's usually smaller, and in an alloy it also counts how the atoms share the space.", "Our own script averages the atoms' charges, and gives any maximum of the density on a bond between two like atoms of a non-metal or metalloid to those atoms.", "The values leave out spin–orbit coupling.", "The remaining notes are on the crystal's structure and ground state.", "r²SCAN leaves the 4f electron of trivalent Ce at the Fermi level, which can make an insulator a metal. A partly filled 4f shell has several states in r²SCAN, and a calculation can end in one that is up to 0.1 eV per atom above the lowest.", "Beside the open 4f shell of trivalent Ce, Eu or Yb, the gap in r²SCAN usually opens at the 4f levels, and was 4 to 8 times too narrow in our tests on five oxides.", "r²SCAN can choose the wrong magnetic order, or give one to a crystal that really has none."], "caution": "The crystal's structure or ground state is in some doubt; see the notes after the results.", "structure": {"cell": {"a": 4.033, "c": 24.736}, "sites": [["Ce", "4e", 0, 0, 0.3354], ["Hf", "4e", 0, 0, 0.0782], ["O", "2a", 0, 0, 0], ["O", "8g", 0, 0.5, 0.0992], ["Se", "4e", 0, 0, 0.2042]], "relaxed_in": "r²SCAN", "starting_structure": "a calculated one from the Alexandria database"}, "values": {"mean_charges_e": {"Ce": 1.95, "Hf": 2.67, "O": -1.36, "Se": -1.21}, "charges_of_unlike_sites_e": {"O1": -1.3, "O2": -1.38}, "mean_basin_volumes_Å3": {"Ce": 18.1, "Hf": 11.1, "O": 16.3, "Se": 28.4}}, "ground_state": {"method": "r²SCAN", "program": "our DFT code", "energy_above_hull_meV_per_atom": 21, "magnetic_order": "ferromagnetic", "kind_of_order_is_decided_in_this_method": false}, "notes_on_the_results": {"notes": ["The basins leave out 2% of the cell, where the density is under 0.001 electrons per bohr³.", "The remaining notes are on the crystal's structure and ground state.", "The magnetic order is undecided, since the lowest states are too close to rank with confidence.", "The gap depends on the order: in r²SCAN and on the same k-points, another state, with opposed spins and no net moment, has a gap that is 0.21 eV wider."]}, "run_times": {"this_property": ["Our DFT code, r²SCAN single point with Bader charges (11 atoms, 200 k-points, spin-polarised): 3.1 min on 4 vCPUs (Intel Xeon)."]}}